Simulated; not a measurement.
{"kind": "a ferroelectric domain wall in a random alloy", "material": "Al₀.₆₆₇Sc₀.₁₆₇Y₀.₁₆₇N", "phase": "wurtzite (P6₃mc), whose non-polar parent has flat hexagonal layers. That phase is assumed, and needn't be the stable one, nor switch in practice", "condition": "on its own relaxed lattice", "wall": "180° wall on (11-20), the armchair inversion boundary", "method": "Plane-wave PAW DFT at 0 K, with no applied field and no zero-point energy, in the DFT code, whose builds are named with the runs below. The main method is r²SCAN+rVV10, on whose forces the structures were relaxed. The periodic cell has 240 sites and two walls, and is 25 Å long. It holds one random arrangement (number 1), with the guests spread evenly over the planes, and its lattice is the single domain's, relaxed in the host's shape. The wall's energy is the mean of four walls, from two cells in which the domains have changed places, so that the alloy's local preference for either domain cancels. One wall was then put at four places, 1.7 Å apart, which climbing elastic bands join, with the wall held flat, so that all the rows of atoms in one plane reverse together. A wall that moves row by row meets lower barriers. The learned potential PET-MAD proposed starts and steps. It relaxed 6 shaken copies of each single domain, 11 of each place of the wall and several starting paths for each band, and DFT tried the lowest. A copy of a single domain in which a row had reversed wasn't counted, though in a rich alloy one can be lower. The values in r²SCAN, PBEsol, LDA and HSE06 are single points on the main method's structures, stretched as each one's lattice of the pure host is, which tend to agree better than separate relaxations would. In a rich alloy the pure host's stretch leaves the other methods under stress. The DFT code's energies are on a shifted 2×2×1 k-mesh, at a cutoff of 540 eV (510 in HSE06). Its search for lower electronic states was on for each of those points, which were closed shells, without spin.", "numerical_checks": "One arrangement in a small cell is only a sample. Along one series of AlScN the wall's energy strayed from a smooth trend by up to about 20%. Barriers hold only for the cell that is named, since in AlN eight lone defects' effects on one changed by 100% of their mean size, on average, in a cell of twice the area.", "series": ["The 180° wall on (11-20), the armchair inversion boundary, in AlN alloyed with Sc and Y in the ratio 1:1, in arrangement 1, changing the share of its Al that is replaced", "The 180° wall on (11-20), the armchair inversion boundary, in AlN with about 33% of its Al replaced, in arrangement 1, changing the guests"], "lab_check": "No measured barrier or binding energy was found, nor any directly measured wall energy, so those are unchecked. The main method met five of six marks on walls' structure and gap, which were set beforehand. At GaN's (10-10) wall one domain's Ga layers lie 7.5 pm along c from the other's N layers, against a measured 8 ± 1 (7% less), and the wall expands by 4.7 pm, against 0 ± 4, which is the miss (1.7% of the planes' spacing; Labat et al., doi:10.1021/acsnano.5b03857). That plane is lower than (11-20), as is seen. The gap there is unchanged within 0.4%, where luminescence suggests a fall of 0.55% (arXiv:1607.04036). That met its mark only barely, so small changes of a gap shouldn't be trusted. In GaN with 31% Sc, the steps between facing columns are 2% larger for the metals, and 15% smaller for N, than those imaged in a film that its authors modelled at that share (arXiv:2312.08645).", "wall_energy_mJ_per_m2": {"r²SCAN+rVV10": 195, "r²SCAN": 187, "PBEsol": 180, "LDA": 189, "HSE06": 184}, "mean_barrier_of_the_three_steps_in_both_directions_mJ_per_m2": {"r²SCAN+rVV10": 138, "r²SCAN": 139, "PBEsol": 124, "LDA": 130, "HSE06": 137}, "agreement": "The methods agree on the sign of the wall's energy, and span 8% of the largest value. The methods agree on the sign of the mean barrier to one step of the wall, and span 11% of the largest value.", "frame": "The wall lies in the xy plane, with the domain A above it and B below, and a step moves it upwards, so that B grows. From the non-polar parent, A's cations are shifted against its anions towards +x, and B's towards −x, and at a 90° wall both towards +z as well. A row is a line of atoms along x.", "steps": [{"band": 1, "cations_in_the_rows_that_reverse": {"Al": 6, "Sc": 1, "Y": 1}, "barrier_upwards_and_downwards_eV": {"r²SCAN+rVV10": [0.832, 1.335], "r²SCAN": [0.841, 1.335], "PBEsol": [0.768, 1.161], "LDA": [0.772, 1.198], "HSE06": [0.84, 1.312]}}, {"band": 2, "cations_in_the_rows_that_reverse": {"Sc": 2, "Al": 5, "Y": 1}, "barrier_upwards_and_downwards_eV": {"r²SCAN+rVV10": [0.807, 0.697], "r²SCAN": [0.802, 0.695], "PBEsol": [0.728, 0.68], "LDA": [0.766, 0.701], "HSE06": [0.771, 0.671]}}, {"band": 3, "cations_in_the_rows_that_reverse": {"Al": 5, "Y": 2, "Sc": 1}, "barrier_upwards_and_downwards_eV": {"r²SCAN+rVV10": [1.134, 1.193], "r²SCAN": [1.151, 1.212], "PBEsol": [1.018, 1.066], "LDA": [1.042, 1.09], "HSE06": [1.138, 1.198]}}], "in_r²SCAN+rVV10": {"lattice_Å": {"a": 3.31, "c": 5.057}, "shift_between_the_domains_as_a_share_of_the_pure_host's": 0.895, "wall's_area_in_the_cell_Å2": 116.0, "pure_host's_wall_energy_mJ_per_m2": 299, "bonds_and_charges": {"about": "An ion's neighbours are the counter-ions within 1.27 times the mean of its three shortest bonds.", "in_a_single_domain": {"Al": {"ions_by_number_of_neighbours": {"4": 80}, "shortest_mean_longest_bond_Å": [1.835, 1.922, 2.073], "least_and_most_Bader_charge": [2.47, 2.5]}, "N": {"least_and_most_Bader_charge": [-2.5, -1.8]}, "Sc": {"ions_by_number_of_neighbours": {"4": 18, "5": 2}, "shortest_mean_longest_bond_Å": [1.993, 2.092, 2.512], "least_and_most_Bader_charge": [1.84, 1.9]}, "Y": {"ions_by_number_of_neighbours": {"4": 11, "5": 9}, "shortest_mean_longest_bond_Å": [2.123, 2.268, 2.769], "least_and_most_Bader_charge": [1.94, 1.99]}}, "within_2.9_Å_of_the_walls": {"Al": {"ions_by_number_of_neighbours": {"4": 43}, "shortest_mean_longest_bond_Å": [1.823, 1.916, 2.091], "least_and_most_Bader_charge": [2.47, 2.5]}, "N": {"least_and_most_Bader_charge": [-2.5, -1.98]}, "Sc": {"ions_by_number_of_neighbours": {"4": 9, "5": 1}, "shortest_mean_longest_bond_Å": [1.997, 2.089, 2.441], "least_and_most_Bader_charge": [1.84, 1.91]}, "Y": {"ions_by_number_of_neighbours": {"4": 4, "5": 7}, "shortest_mean_longest_bond_Å": [2.149, 2.282, 2.737], "least_and_most_Bader_charge": [1.94, 2.0]}}}}, "gap_on_the_k-mesh,_which_misses_Γ,_in_a_single_domain_and_with_the_walls_eV": {"r²SCAN+rVV10": [3.46, 3.46], "HSE06": [4.33, 4.33]}, "structure_in_r²SCAN+rVV10": {"about": "The atoms within 2.9 Å of the plane where the domains were joined, in Å.", "cell": [[10.115, 0.0, 0.0], [0.0, 11.465, 0.0], [-0.021, 2.681, 24.832]], "atoms": ["Al -0.245 4.741 -2.448", "Al 2.187 6.571 -2.444", "N 0.294 6.575 -2.487", "N 2.683 4.681 -2.480", "Y -0.166 10.560 -2.654", "Al 2.216 1.032 -2.509", "N 0.376 1.245 -2.528", "N 2.464 10.535 -2.471", "Sc 4.810 4.712 -2.385", "Al 7.366 6.517 -2.328", "N 5.496 6.638 -2.093", "N 7.961 4.774 -2.380", "Y 4.808 10.523 -2.375", "Al 7.321 1.012 -2.659", "N 5.441 1.097 -2.669", "N 7.662 10.606 -2.646", "Al -0.237 2.055 -0.954", "Al 2.200 3.747 -0.868", "N 0.296 3.845 -0.844", "N 2.770 1.924 -0.899", "Al -0.177 7.342 -0.810", "Al 2.073 9.395 -0.933", "N 0.122 9.208 -0.899", "N 2.711 7.549 -0.851", "Sc 4.870 1.902 -0.908", "Al 7.405 3.818 -0.856", "N 5.492 3.790 -0.720", "N 7.939 2.049 -1.199", "Al 4.679 7.583 -0.688", "Y 7.548 9.222 -0.911", "N 5.308 9.298 -0.582", "N 8.078 7.141 -0.770", "Sc 0.123 10.447 0.783", "Al 2.788 0.844 0.692", "N -0.061 1.151 0.780", "N 2.203 10.544 0.549", "Al 0.422 4.658 0.894", "Al 2.790 6.533 0.861", "N -0.048 6.457 0.908", "N 2.381 4.653 0.839", "Al 5.619 10.347 0.905", "Y 7.815 1.110 0.810", "N 4.862 0.578 0.700", "N 7.564 10.442 0.889", "Sc 5.459 4.869 0.997", "Al 8.162 6.349 0.889", "N 4.678 6.787 0.986", "N 7.601 4.545 0.931", "Al 0.390 7.410 2.490", "Y 3.008 9.469 2.291", "N -0.216 9.190 2.377", "N 2.249 7.397 2.424", "Al 0.469 1.953 2.453", "Al 2.866 3.746 2.481", "N -0.110 3.771 2.500", "N 2.485 1.819 2.407", "Al 5.532 7.500 2.481", "Sc 7.791 9.321 2.540", "N 5.354 9.462 2.594", "N 7.392 7.275 2.327", "Y 5.194 1.812 2.559", "Al 8.072 3.714 2.596", "N 4.719 3.933 2.647", "N 7.392 1.982 2.762"]}, "run_times": ["r²SCAN+rVV10 relaxation of the unit cell, with starts or steps proposed by the learned potential PET-MAD, and its Berry phases (4 atoms): 26 s on 8 vCPUs (AMD EPYC).", "r²SCAN+rVV10 relaxations and elastic bands of a clean wall in the DFT code, with starts or steps proposed by the learned potential PET-MAD (60 atoms): 322 s on 8 vCPUs (AMD EPYC).", "r²SCAN+rVV10 single points, with a search for lower electronic states (60 atoms): 61 s on 8 vCPUs (AMD EPYC).", "r²SCAN+rVV10 relaxations of the alloy's two single domains, in the DFT code, with starts or steps proposed by the learned potential PET-MAD (240 atoms): 834 s on 16 vCPUs (Intel Xeon 6975P-C).", "r²SCAN+rVV10 relaxations of the alloy with the wall at one place, in the DFT code, with starts or steps proposed by the learned potential PET-MAD, 5 runs (240 atoms): 312 to 768 s each on 16 vCPUs (AMD EPYC, Intel Xeon).", "r²SCAN+rVV10 elastic bands of one step of the wall, in the DFT code, with starts or steps proposed by the learned potential PET-MAD, 3 runs (240 atoms): 1,907 to 7,573 s each on 16 vCPUs (Intel Xeon).", "r²SCAN+rVV10 single points, with a search for lower electronic states (240 atoms): 4,398 s on 16 vCPUs (Intel Xeon).", "r²SCAN relaxation of the unit cell, with starts or steps proposed by the learned potential PET-MAD, and its Berry phases (4 atoms): 22 s on 8 vCPUs (AMD EPYC).", "r²SCAN single points, with a search for lower electronic states (240 atoms): 3,038 s on 16 vCPUs (Intel Xeon).", "PBEsol relaxation of the unit cell, with starts or steps proposed by the learned potential PET-MAD, and its Berry phases (4 atoms): 20 s on 8 vCPUs (AMD EPYC).", "PBEsol single points, with a search for lower electronic states (240 atoms): 372 s on 16 vCPUs (AMD EPYC).", "LDA relaxation of the unit cell, with starts or steps proposed by the learned potential PET-MAD, and its Berry phases (4 atoms): 17 s on 8 vCPUs (AMD EPYC).", "LDA single points, with a search for lower electronic states (240 atoms): 514 s on 16 vCPUs (Intel Xeon).", "HSE06 relaxation of the unit cell, with starts or steps proposed by the learned potential PET-MAD (4 atoms): 19 s on 8 vCPUs (AMD EPYC).", "HSE06 single points, with a search for lower electronic states (240 atoms): 10,139 s on 16 vCPUs (AMD EPYC)."]}